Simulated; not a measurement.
{"formula": "C8H4F4N2O", "space_group": "P-1", "property": "electric field gradients and quadrupole couplings", "method": {"name": "r²SCAN+rVV10", "program": "dft", "known_error": "In our tests on 74 crystals, 83 quadrupole couplings of various elements lay typically 10% from the measured ones, and within 25% four times in five, though small ones can be far off."}, "notes": ["The gradients are for atoms at rest. Vzz is the tensor's principal value of largest size. A coupling is the size of eQVzz/h, for the isotope's tabulated quadrupole moment Q (Stone, IAEA, INDC(NDS)-0833, 2021). A site's number counts its element's sites in the structure's order.", "Our tests had no ²H, and no ¹⁴N in a molecule. Where water or a CH₃, NH₃ or NH₄ group turns, a measured coupling is an average, and can be far smaller.", "The remaining notes are on the crystal's structure and ground state.", "In a crystal of molecules, the gap in r²SCAN+rVV10 was typically 35 to 45% narrower than by G₀W₀ in our tests."], "caution": "Some of these results are doubtful; see the notes after them.", "values": {"sites": {"C1": {"Vzz_1e21_V_per_m2": 4.23, "asymmetry": 0.32}, "C2": {"Vzz_1e21_V_per_m2": 4.35, "asymmetry": 0.24}, "C3": {"Vzz_1e21_V_per_m2": 4.27, "asymmetry": 0.29}, "C4": {"Vzz_1e21_V_per_m2": 4.32, "asymmetry": 0.32}, "C5": {"Vzz_1e21_V_per_m2": 1.49, "asymmetry": 0.99}, "C6": {"Vzz_1e21_V_per_m2": -1.56, "asymmetry": 0.95}, "C7": {"Vzz_1e21_V_per_m2": 3.89, "asymmetry": 0.1}, "C8": {"Vzz_1e21_V_per_m2": -1.63, "asymmetry": 0.75}, "H1": {"Vzz_1e21_V_per_m2": 2.77, "asymmetry": 0.06, "isotope": "2H", "quadrupole_coupling_size_MHz": 0.191, "highest_NQR_line_MHz": 0.146}, "H2": {"Vzz_1e21_V_per_m2": 2.47, "asymmetry": 0.23, "isotope": "2H", "quadrupole_coupling_size_MHz": 0.171, "highest_NQR_line_MHz": 0.138}, "H3": {"Vzz_1e21_V_per_m2": 2.74, "asymmetry": 0.08, "isotope": "2H", "quadrupole_coupling_size_MHz": 0.189, "highest_NQR_line_MHz": 0.146}, "H4": {"Vzz_1e21_V_per_m2": 2.76, "asymmetry": 0.07, "isotope": "2H", "quadrupole_coupling_size_MHz": 0.191, "highest_NQR_line_MHz": 0.146}, "O": {"Vzz_1e21_V_per_m2": 11.3, "asymmetry": 0.94, "isotope": "17O", "quadrupole_coupling_size_MHz": 7.01, "highest_NQR_line_MHz": 1.87}, "N1": {"Vzz_1e21_V_per_m2": -7.33, "asymmetry": 0.47, "Vzz_axis": "at 90° to the line to its nearest atom, an H", "isotope": "14N", "quadrupole_coupling_size_MHz": 3.62, "highest_NQR_line_MHz": 3.14}, "N2": {"Vzz_1e21_V_per_m2": -8.41, "asymmetry": 0.12, "Vzz_axis": "at 90° to its shortest bond (to C)", "isotope": "14N", "quadrupole_coupling_size_MHz": 4.15, "highest_NQR_line_MHz": 3.25}, "F1": {"Vzz_1e21_V_per_m2": 29.0, "asymmetry": 0.1}, "F2": {"Vzz_1e21_V_per_m2": 29.1, "asymmetry": 0.13}, "F3": {"Vzz_1e21_V_per_m2": 28.6, "asymmetry": 0.1}, "F4": {"Vzz_1e21_V_per_m2": 29.4, "asymmetry": 0.11}}}, "structure": {"cell": {"a": 4.414, "b": 8.324, "c": 11.36, "alpha": 109.97, "beta": 97.22, "gamma": 99.6}, "sites": [["C", "2i", 0.0452, 0.3068, 0.3631], ["C", "2i", 0.073, 0.0015, 0.6695], ["C", "2i", 0.1155, 0.1664, 0.3927], ["C", "2i", 0.2136, 0.7181, 0.7294], ["C", "2i", 0.2298, 0.8758, 0.0858], ["C", "2i", 0.3337, 0.0261, 0.7609], ["C", "2i", 0.4097, 0.6514, 0.16], ["C", "2i", 0.4014, 0.8842, 0.7912], ["H", "2i", 0.1901, 0.5706, 0.0971], ["H", "2i", 0.2164, 0.124, 0.0732], ["H", "2i", 0.4102, 0.6507, 0.2558], ["H", "2i", 0.3959, 0.4007, 0.8765], ["O", "2i", 0.0031, 0.2235, 0.9938], ["N", "2i", 0.3319, 0.0526, 0.1153], ["N", "2i", 0.4358, 0.8283, 0.1626], ["F", "2i", -0.0075, 0.1347, 0.6418], ["F", "2i", 0.2296, 0.4666, 0.4223], ["F", "2i", 0.2771, 0.582, 0.7568], ["F", "2i", 0.3714, 0.1925, 0.4793]], "relaxed_in": "r²SCAN+rVV10", "starting_structure": "a measured one from the Crystallography Open Database"}, "ground_state": {"method": "r²SCAN+rVV10", "program": "dft", "energy_above_hull_meV_per_atom": 274, "magnetic_order": "none"}, "notes_on_the_results": {"notes": ["By Löwdin's projections, N1's p orbital along the axis of Vzz holds 1.59 electrons, and the two across it 1.24 each on average; N2's p orbital along the axis of Vzz holds 1.56 electrons, and the two across it 1.18 each on average. These counts move charge from anions to cations, so they compare only between sites with like neighbours, and to about 0.03 electron. In our tests such counts followed large changes of a gradient, but not always those of about 10%.", "Where the asymmetry is near 1, Vzz's sign and axis say little.", "The remaining notes are on the crystal's structure and ground state.", "Its volume ends 9% smaller and its cell's a ends 12% shorter than in the measured structure from which it began. The calculation leaves out thermal and zero-point expansion."]}, "run_times": {"this_property": ["r²SCAN+rVV10 single point with electric field gradients (38 atoms, 120 k-points): 20 s on 16 vCPUs (AMD EPYC).", "r²SCAN+rVV10 single point (38 atoms, 120 k-points): 28 s on 16 vCPUs (AMD EPYC).", "Together these used 13 vCPU-minutes."]}}